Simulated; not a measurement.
{"formula": "AcPuO5H", "space_group": "C2/c", "property": "magnetic ground state among collinear orders", "method": {"name": "r²SCAN", "program": "dft", "known_error": "On compounds of Ce, Yb and the actinides in our tests, it told rightly whether a magnet has a net moment or is an antiferromagnet in 29 of 41, and gave moments to 30 of 43 that have no magnetic order."}, "notes": ["The moments are spins alone, and a site's is that within a sphere whose radius is about 0.4 of its atom's shortest bond.", "A label such as O1 counts that element's sites, in the structure's order.", "The values with spin–orbit coupling rest on a further run, with no atom moved and the spins started along c. All the others leave it out. A small change in an actinide's spin doesn't show that the coupling matters little.", "A partly filled 5f shell has several states in r²SCAN, and a calculation can end in one that is up to 0.1 eV per atom above the lowest, with another gap and another ranking of the magnetic orders.", "The moments on plutonium are the spins alone, without the orbital moment, which opposes the spin and is usually as large or larger. The real moments on plutonium, and their order, may be quite different, or they may vanish.", "r²SCAN puts the filled 5f levels of plutonium too high and the empty ones too low, so the real gap may be much wider than r²SCAN's, as it was by 1.5 to 2 eV in our tests of three dioxides.", "With spin–orbit coupling a gap in r²SCAN is usually too narrow, so it needn't be nearer the real one than the gap without."], "caution": "Some of these results are doubtful; see the notes after them.", "values": {"magnetic_order": "antiferromagnetic", "kind_of_order_is_decided_in_this_method": false, "net_moment_μB_per_formula_unit": 0.0, "site_moments_μB": {"Pu": [1.95, -1.95], "O1": [0.04, -0.04], "O2": [0.05, -0.05], "O3": [0.1, -0.1]}, "with_spin_orbit": {"sizes_of_spin_moments_μB": {"Pu": 1.77}}, "without_it_on_the_same_k_points": {"sizes_of_spin_moments_μB": {"Pu": 1.95}}, "list_of_orders": [{"order": "the ground state's order (spins opposed in none of the Pu–Pu pairs at 3.78 Å, half at 5.72 Å and half at 6.58 Å)", "energy_meV_per_magnetic_atom": -0.7}, {"order": "parallel spins", "energy_meV_per_magnetic_atom": 0}, {"order": "spins opposed in none of the Pu–Pu pairs at 3.78 Å, all at 5.72 Å and all at 6.58 Å", "energy_meV_per_magnetic_atom": 0.6}, {"order": "spins opposed in half of the Pu–Pu pairs at 3.78 Å, half at 5.72 Å and none at 6.58 Å", "energy_meV_per_magnetic_atom": 6.1}, {"order": "spins opposed in all of the Pu–Pu pairs at 3.78 Å, half at 5.72 Å and half at 6.58 Å", "energy_meV_per_magnetic_atom": 12.5}]}, "structure": {"cell": {"a": 6.516, "b": 9.391, "c": 7.56, "beta": 98.55}, "sites": [["Ac", "4e", 0, 0.3728, 0.25], ["Pu", "4a", 0, 0, 0], ["O", "4e", 0, 0.1132, 0.25], ["O", "8f", 0.112, 0.1836, 0.6366], ["O", "8f", 0.209, 0.4534, 0.993], ["H", "4e", 0, 0.8015, 0.25]], "relaxed_in": "r²SCAN", "starting_structure": "a calculated one from the Alexandria database"}, "ground_state": {"method": "r²SCAN", "program": "dft", "energy_above_hull_meV_per_atom": 69}, "notes_on_the_results": {"notes": ["By their coarse meshes of k-points, the list's energies can be several meV off.", "The magnetic order is undecided, since the lowest states are too close to rank with confidence. One of them has a net moment of 2.0 μB per formula unit, and the values are for another. Spins are parallel out to 3.78 Å, and opposed in half of the Pu–Pu pairs at 5.72 Å and in all at 6.52 Å. The spins form alternating (110) layers, 5.3 Å apart.", "This is the lowest state found from 12 collinear starts. The list's distances and energies, per Pu, are from rougher runs with fewer k-points, on the structure relaxed from parallel spins. With the full k-points, and relaxed only where that promised a gain, this state lies 0.6 meV per Pu below parallel spins. Relaxing this order promised next to no gain, so its structure is the one to which the parallel start relaxed. The list leaves out further states, from +6.3 up.", "The ground state's band edges weren't searched for again with spin–orbit coupling, so its gap with that may be too wide."]}}